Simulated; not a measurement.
{"formula": "Ca7Al3N2", "space_group": "Cmmm", "property": "Bader charges", "method": {"name": "r²SCAN, with Bader's analysis of the density", "program": "our DFT code", "known_error": "In our tests on over 100 crystals, our DFT code's and VASP's mean charges of an element differed by 0.01 e in the median, and by about 0.3 e at most, in perchlorates, where our DFT code's match a calculation with all the electrons."}, "notes": ["Sites are numbered by element in the order of the structure's list, and are given only where an element's atoms differ by 0.05 e or more.", "A Bader charge is not an oxidation state: in a salt it's usually smaller, and in an alloy it also counts how the atoms share the space.", "Our own script averages the atoms' charges, and gives any maximum of the density on a bond between two like atoms of a non-metal or metalloid to those atoms.", "Electrons between the atoms, as in an electride, count as an atom's unless the density has a maximum there."], "values": {"mean_charges_e": {"Ca": 1.33, "Al": -1.71, "N": -2.07}, "charges_of_unlike_sites_e": {"Al1": -2.21, "Al2": -1.46}, "mean_basin_volumes_Å3": {"Ca": 15.3, "Al": 45.9, "N": 20.5}}, "structure": {"cell": {"a": 4.781, "b": 24.349, "c": 4.916}, "sites": [["Ca", "2a", 0, 0, 0], ["Ca", "4i", 0, 0.1978, 0], ["Ca", "4i", 0, 0.3994, 0], ["Ca", "4j", 0, 0.101, 0.5], ["Al", "2c", 0.5, 0, 0.5], ["Al", "4j", 0, 0.2828, 0.5], ["N", "4i", 0, 0.103, 0]], "relaxed_in": "r²SCAN", "starting_structure": "a calculated one, made by putting other elements into a structure from the Materials Project or the Crystallography Open Database and relaxing it with the learned potential PET-OMat"}, "ground_state": {"method": "r²SCAN", "program": "our DFT code", "energy_above_hull_meV_per_atom": 27, "magnetic_order": "none"}, "run_times": {"this_property": ["Our DFT code, r²SCAN single point with Bader charges (12 atoms, 384 k-points): 9 s on 16 vCPUs (AMD EPYC)."]}}